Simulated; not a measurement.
{"formula": "BaNbF6", "space_group": "C2/m", "property": "a calculation that gave no result", "of": {"calculation": "magnetocrystalline anisotropy", "settings": {"functional": "r2SCAN", "self-consistent": false}}, "method": {"name": "magnetocrystalline anisotropy, for the crystal as relaxed in r²SCAN", "program": "dft"}, "notes": ["The remaining notes are on the crystal's structure and ground state.", "r²SCAN can choose the wrong magnetic order, or give one to a crystal that really has none."], "caution": "The crystal's structure or ground state is in some doubt; see the notes after the results.", "structure": {"cell": {"a": 6.718, "b": 7.646, "c": 4.822, "beta": 100.92}, "sites": [["Ba", "2a", 0, 0, 0], ["Nb", "2d", 0, 0.5, 0.5], ["F", "4i", 0.2131, 0, 0.5624], ["F", "8j", 0.1041, 0.317, 0.7775]], "relaxed_in": "r²SCAN", "starting_structure": "a calculated one from the Open Quantum Materials Database"}, "ground_state": {"method": "r²SCAN", "program": "dft", "energy_above_hull_meV_per_atom": 39, "magnetic_order": "ferromagnetic", "kind_of_order_is_decided_in_this_method": false}, "notes_on_the_results": {"notes": ["The anisotropy is not settled, since second variation couldn't be solved, and self-consistent runs alone aren't made for an order of so low a symmetry. The finest k-mesh has 128 points, with a smearing of 0.05 eV.", "The remaining notes are on the crystal's structure and ground state.", "The magnetic order is undecided, since the lowest states are too close to rank with confidence.", "The gap depends on the order: in r²SCAN and on the same k-points, another state, with opposed spins and no net moment, has a gap that is 0.09 eV wider.", "Without a U, the gap in r²SCAN of a compound with moments on an open d shell can be several times too narrow."]}, "run_times": {"this_calculation": ["r²SCAN single point with force-theorem magnetic anisotropy, stopped by an error (8 atoms, 128 k-points, spin-polarised): 15 s on 16 vCPUs (AMD EPYC).", "r²SCAN single point (8 atoms, 128 k-points, spin-polarised): 48 s on 4 vCPUs (AMD EPYC).", "pymatgen, Ewald sums of magnetic dipoles: 1 s on 4 vCPUs (Intel Xeon).", "Together these used 7.3 vCPU-minutes."]}}